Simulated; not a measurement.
{"formula": "MnNbSe4", "space_group": "C2/m", "property": "magnetic moments under pressure", "method": {"name": "r²SCAN+rVV10, from cells of slightly less and more volume with the shape and atoms relaxed, at 0 K", "program": "dft", "known_error": "In our tests of r²SCAN on three strongly magnetic metals, the net moment's fall with pressure was within 12% of the measured one in two of them, but three times too small in YFe₂, and in 29 crystals whose d ln m/d ln V was 1 or more, another meta-GGA found no magnetic order in half, and typically differed by a factor of two in the rest."}, "notes": ["Its molecules, chains or layers are only weakly bound to one another, so the modulus, and any slope per GPa, is rough.", "The remaining notes are on the crystal's structure and ground state.", "Without a U, r²SCAN+rVV10 can turn an insulating sulfide or selenide with moments into a metal, as r²SCAN did GaV₄S₈ in our tests, though most such metals had no gap in HSE06 either.", "r²SCAN+rVV10 can give a metal moments that are too large, or that the real one lacks, and can choose the wrong order."], "structure": {"cell": {"a": 13.557, "b": 3.571, "c": 6.223, "beta": 117.63}, "sites": [["Mn", "2a", 0, 0, 0], ["Nb", "2d", 0, 0.5, 0.5], ["Se", "4i", 0.1276, 0, 0.4528], ["Se", "4i", 0.3751, 0, 0.0389]], "relaxed_in": "r²SCAN+rVV10", "starting_structure": "a calculated one from the Alexandria database"}, "values": {"log_moment_slope_with_log_volume": 0.46, "hydrostatic_bulk_modulus_GPa": 31.9}, "ground_state": {"method": "r²SCAN+rVV10", "program": "dft", "energy_above_hull_meV_per_atom": 56, "magnetic_order": "ferromagnetic"}, "notes_on_the_results": {"notes": ["With 2% less and more volume (steps of 0.02 in ln V), and the shape and atoms relaxed, in the same magnetic order, the pressure changes by +0.70 and −0.58 GPa, which is a bulk modulus of 31.9 GPa. Each 1% of volume changes a by 0.55%, b by 0.17% and c by 0.17%, and the angles too.", "The integral of the spin density's size, which is 0.83 μB per atom, changes by −1.02% when squeezed and by +0.83% when stretched, so d ln m/d ln V is 0.46. The net moment changes by −0.021 and +0.013 μB per formula unit."]}, "run_times": {"this_property": ["r²SCAN+rVV10 relaxation in a fixed cell, 9 runs (6 atoms, 648 k-points, spin-polarised): from 21 s (4 steps) to 71 s (3 steps) on 16 vCPUs, summing to 6.1 min."]}}